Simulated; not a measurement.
{"formula": "Ag2HgGeSe2S2", "space_group": "Fmm2", "property": "Seebeck coefficient against doping and temperature", "of": {"carriers": "holes"}, "method": {"name": "Boltzmann equation at a constant relaxation time, on r²SCAN's bands with spin–orbit coupling and without rVV10", "program": "The DFT code and BoltzTraP2 26.3.1", "known_error": "In our tests on 18 doped crystals with gaps under 1 eV in r²SCAN, it missed 76 measured coefficients by 24 μV/K in the median, and nine in ten by under 100."}, "notes": ["BoltzTraP2 interpolated the bands from 284 k-points that symmetry leaves distinct, and misses further points near the edges by about 1 meV.", "The undoped values hang on the gap, and the coefficient above all on the assumption that electrons and holes have the same relaxation time. At 300 K they hold only for a perfect crystal, since a real one's defects can outnumber so few carriers.", "Each mass is that of one parabolic band with as many holes and the same conductivity or Seebeck coefficient. Those are of the holes alone, and count the undoped crystal's own among them.", "The values without an axis are for grains of all orientations side by side.", "While one sign of carrier conducts, the coefficient depends on how the relaxation time changes with energy, and not on its length. The second set of values has scattering in proportion to the density of states, which in doped crystals missed measurements by more, nearly always falling short, and sometimes had the wrong sign.", "The highest power factor is sought among the dopings of 10¹⁷ to 10²¹ per cm³ that give the coefficient the carriers' own sign, and leave the Fermi level within 0.5 eV of the gap.", "Doping only moves the Fermi level in the static crystal's bands, which is crude at 10²¹ per cm³. Phonon drag and polarons are left out, and whether the crystal can be so doped or so heated isn't calculated.", "The remaining notes are on the crystal's structure and ground state.", "r²SCAN+rVV10 puts Cu's and Ag's filled d levels too high, so such a compound's gap is typically 0.6 to 1.1 eV too narrow, and can close."], "caution": "Some of these results are doubtful; see the notes after them.", "values": {"net_doping_per_cm3": [1e+18, 1e+19, 1e+20, 1e+21], "seebeck_coefficient_microvolt_per_K": {"300 K": [545, 388, 213, 79], "600 K": [-99, 273, 304, 132], "900 K": [-88, -13, 303, 166]}, "seebeck_coefficient_with_scattering_by_density_of_states_microvolt_per_K": {"300 K": [-324, 225, 108, 53], "600 K": [-159, -248, -52, 84], "900 K": [-96, -122, -212, 50]}, "seebeck_coefficient_by_axis_microvolt_per_K": {"a": {"300 K": [562, 386, 211, 76], "600 K": [11, 368, 300, 121], "900 K": [-6, 104, 316, 149]}, "b": {"300 K": [480, 424, 236, 83], "600 K": [-186, 61, 322, 158], "900 K": [-146, -122, 262, 206]}, "c": {"300 K": [511, 378, 203, 89], "600 K": [-156, 174, 314, 157], "900 K": [-125, -77, 296, 196]}}, "conductivity_over_relaxation_time_1e18_per_ohm_m_s": {"300 K": [0.039, 0.37, 3.4, 27], "600 K": [0.45, 0.41, 2.9, 25], "900 K": [1.7, 1.4, 2.7, 22]}, "conductivity_over_relaxation_time_by_axis_1e18_per_ohm_m_s": {"a": {"300 K": [0.087, 0.84, 7.6, 59], "600 K": [0.55, 0.78, 6.2, 52], "900 K": [1.9, 1.8, 5.4, 44]}, "b": {"300 K": [0.013, 0.11, 1.2, 10], "600 K": [0.48, 0.25, 1.1, 11], "900 K": [1.8, 1.4, 1.3, 11]}, "c": {"300 K": [0.018, 0.17, 1.5, 11], "600 K": [0.33, 0.22, 1.3, 12], "900 K": [1.3, 0.98, 1.4, 12]}}, "undoped_seebeck_coefficient_microvolt_per_K": {"300 K": -270, "600 K": -129, "900 K": -94}, "undoped_seebeck_coefficient_with_scattering_by_density_of_states_microvolt_per_K": {"300 K": -331, "600 K": -142, "900 K": -93}, "undoped_seebeck_coefficient_by_axis_microvolt_per_K": {"a": {"300 K": -158, "600 K": -46, "900 K": -18}, "b": {"300 K": -361, "600 K": -188, "900 K": -147}, "c": {"300 K": -319, "600 K": -170, "900 K": -128}}, "undoped_conductivity_over_relaxation_time_1e18_per_ohm_m_s": {"300 K": 0.023, "600 K": 0.53, "900 K": 1.7}, "undoped_conductivity_over_relaxation_time_by_axis_1e18_per_ohm_m_s": {"a": {"300 K": 0.027, "600 K": 0.61, "900 K": 1.9}, "b": {"300 K": 0.024, "600 K": 0.58, "900 K": 1.9}, "c": {"300 K": 0.016, "600 K": 0.39, "900 K": 1.3}}, "undoped_carriers_of_each_sign_per_cm3": {"300 K": 5.8e+16, "600 K": 1.9e+18, "900 K": 8e+18}, "fermi_level_below_the_valence_band_top_eV": {"300 K": [-0.1, -0.04, 0.03, 0.14], "600 K": [-0.23, -0.16, -0.04, 0.12], "900 K": [-0.31, -0.27, -0.12, 0.09]}, "conductivity_mass_in_electron_masses": {"300 K": [0.74, 0.75, 0.82, 1.1], "600 K": [0.97, 0.97, 0.99, 1.1], "900 K": [1.1, 1.1, 1.1, 1.3]}, "seebeck_mass_in_electron_masses": {"300 K": [2.0, 2.1, 2.3, 2.7], "600 K": [2.5, 2.5, 2.5, 2.6], "900 K": [2.4, 2.4, 2.4, 2.4]}, "highest_power_factor_over_relaxation_time_1e10_W_per_m_K2_s": {"300 K": 20, "600 K": 44, "900 K": 62}, "doping_at_that_power_factor_per_cm3": {"300 K": 4e+20, "600 K": 7e+20, "900 K": 1e+21}, "seebeck_coefficient_at_that_power_factor_microvolt_per_K": {"300 K": 124, "600 K": 159, "900 K": 169}, "gap_of_these_bands_eV": 0.23}, "structure": {"cell": {"a": 8.003, "b": 8.258, "c": 11.81}, "sites": [["Ag", "8b", 0.25, 0.25, 0], ["Hg", "4a", 0, 0, 0.2383], ["Ge", "4a", 0, 0, 0.7311], ["Se", "8c", 0, 0.2259, 0.855], ["S", "8d", 0.2241, 0, 0.6176]], "relaxed_in": "r²SCAN+rVV10", "starting_structure": "a calculated one from the Open Quantum Materials Database"}, "ground_state": {"method": "r²SCAN+rVV10", "program": "dft", "energy_above_hull_meV_per_atom": 28, "magnetic_order": "none"}, "notes_on_the_results": {"notes": ["The undoped crystal's own electrons and holes change the coefficient by 10 μV/K or more up to 10¹⁸ per cm³ at 300 K, up to 10¹⁹ at 600 K and up to 10²⁰ at 900 K, and the second set's often at heavier doping and lower temperature too. Those values, of which some even have their sign reversed, hang on the gap, and on giving electrons and holes the same relaxation time. r²SCAN usually makes a gap too narrow. HSE06 gives these bands a gap of 0.82 eV.", "The bands have a gap of 0.23 eV, against a gap of 0.24 eV without spin–orbit coupling.", "Within 0.3 eV of their top, the valence bands have maxima at Γ (one valley), at the zone-boundary point k = (1, 0, 0) (one valley, 0.02 eV lower) and at Γ (one valley, 0.08 eV lower). Here k is in the reciprocal axes of the conventional cell. Valleys with a barrier of under 15 meV between them count as one."]}, "run_times": {"this_property": ["r²SCAN single point, 2 runs (8 atoms): 12 s (4×4×4 k-mesh) and 18 s (200 k-points) on 4 vCPUs (AMD EPYC).", "r²SCAN single point with band energies, 3 runs (8 atoms, 128 k-points): from 12 s (bands at 8 k-points) to 35 s (bands at 110 k-points) on 4 vCPUs (AMD EPYC), summing to 59 s.", "r²SCAN+SOC single point with band energies, 4 runs (8 atoms, 96 k-points): from 22 s (bands at 25 k-points) to 53 s (bands at 138 k-points) on 16 vCPUs (AMD EPYC), summing to 2.5 min.", "BoltzTraP2, band interpolation and Boltzmann transport (8 atoms, 10 bands, 284 irreducible k-points): 12 s on 4 vCPUs (AMD EPYC).", "BoltzTraP2, band interpolation and search for valleys (8 atoms, 10 bands, 284 irreducible k-points): 12 s on 4 vCPUs (AMD EPYC).", "Together these used 48 vCPU-minutes."]}}